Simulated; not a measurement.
{"formula": "Na2MnCrF7", "space_group": "P3_121", "property": "refractive index and optical absorption", "method": {"name": "r²SCAN+U by independent particles, moved to HSE06's gap, without excitons, local fields, phonons or spin–orbit coupling", "program": "dft", "known_error": "We have no test on magnets, and in our tests on 54 other crystals with direct gaps over 1.2 eV, it missed the refractive index measured below the gap by 3% on average."}, "notes": ["In a magnet one shift for all transitions is crude, and those within an ion's own shell, which colour many such crystals, are missing.", "The onsets share the error of HSE06's gap. In our tests on 44 magnetic insulators of 3d metals, HSE06 missed the measured gap, mostly an edge of absorption, by 0.7 eV on average, and was usually too wide.", "The remaining notes are on the crystal's structure and ground state.", "In our tests on five chlorides and bromides, the gap in r²SCAN with a U was up to 1.5 eV too narrow. We have tested no fluoride, whose gap may be several eV too narrow.", "r²SCAN+U can choose the wrong magnetic order, or give one to a crystal that really has none."], "caution": "Some of these results are doubtful; see the notes after them.", "structure": {"cell": {"a": 7.386, "c": 18.14}, "sites": [["Na", "3a", 0.1605, 0, "1/3"], ["Na", "3b", 0.1393, 0, "5/6"], ["Na", "6c", 0.1058, 0.4946, 0.8359], ["Mn", "6c", 0.1647, 0.5063, 0.3266], ["Cr", "3a", 0.6672, 0, "1/3"], ["Cr", "3b", 0.6864, 0, "5/6"], ["F", "6c", 0.0455, 0.6186, 0.9547], ["F", "6c", 0.0484, 0.2351, 0.0299], ["F", "6c", 0.0517, 0.2006, 0.5499], ["F", "6c", 0.0815, 0.7065, 0.5644], ["F", "6c", 0.15, 0.5693, 0.2153], ["F", "6c", 0.1873, 0.5697, 0.6931], ["F", "6c", 0.1973, 0.4221, 0.4324]], "relaxed_in": "r²SCAN+U (U = 1.7 eV on Mn and 1 eV on Cr)", "starting_structure": "a measured one from the Crystallography Open Database"}, "values": {"refractive_index_at_long_wavelengths": 1.46, "electronic_permittivity": 2.14, "refractive_index_at_589_nm": 1.48, "birefringence_at_long_wavelengths": 0.006, "birefringence_at_589_nm": 0.007, "abbe_number": 46, "onset_of_direct_absorption_at_1_per_μm_eV": 4.46, "onset_above_band_gap_eV": 0.01, "onset_of_direct_absorption_at_10_per_μm_eV": 4.75, "direct_absorption_at_589_nm_per_μm": 0, "efficiency_of_an_ideal_solar_cell_0.5_μm_thick_by_direct_absorption_percent": 0.0}, "ground_state": {"method": "r²SCAN+U", "program": "dft", "energy_above_hull_meV_per_atom": 19, "magnetic_order": "ferrimagnetic", "kind_of_order_is_decided_in_this_method": false}, "notes_on_the_results": {"notes": ["Every transition is moved up by 1.34 eV, which makes the least direct gap 4.46 eV, as in HSE06. That is also its band gap.", "The transition across r²SCAN+U's least direct gap, at M, is weak: its Kane energy 2|p|²/m is 0.10 eV, as a mean over polarisations (0.15 across c and 0.01 along c). That is summed over the 2 transitions within about 0.03 eV of the lowest. No transition at that point up to 3.0 eV higher has a mean Kane energy of 1 eV.", "Some polarisation reaches 1 per μm at 4.46 eV, and at 4.64 eV all of them do, a spread of 0.18 eV. By axis, it is first reached at 4.46 eV across c and 4.63 eV along c.", "Up to 11 eV, the mean ε₂, smoothed by 0.1 eV, has peaks of 0.74 at 4.8 eV, 0.36 at 6.2 eV and 2.3 at 9.9 eV.", "The order of its spins splits polarisations that the given structure makes alike, so the spread of the onsets is unsure, and the birefringence may owe something to that order.", "The remaining notes are on the crystal's structure and ground state.", "The magnetic order is undecided, since the lowest states are too close to rank with confidence.", "In rougher runs, whose k-points may differ, another magnetic order lies only 1.3 meV per Mn or Cr atom above the one that is given, and has a gap in r²SCAN+U that is about 0.4 eV narrower."]}, "run_times": {"this_property": ["HSE06 single point with band energies (66 atoms, 9 k-points, bands at 3 k-points, spin-polarised): 4.6 min on 32 vCPUs (Intel Xeon).", "r²SCAN+U single point with independent-particle optics (66 atoms, 50 k-points, 541 bands, k·p interpolation between the k-points, spin-polarised): 8.5 min on 32 vCPUs (Intel Xeon).", "r²SCAN+U single point with independent-particle optics (66 atoms, 50 k-points, 1 k-point for the optics, 160 empty bands, spin-polarised): 21 min on 16 vCPUs (Intel Xeon).", "Together these used 13 vCPU-hours."]}}